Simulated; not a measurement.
{"formula": "C12H12Ho2N2O16", "space_group": "P-1", "property": "Bader charges", "method": {"name": "r²SCAN+rVV10, with Bader's analysis of the density", "program": "our DFT code", "known_error": "In our tests on ten compounds of lanthanides with 4f in the core, our DFT code's charge on the lanthanide was 0.03 to 0.08 e higher than VASP's, and no other element's differed by more."}, "notes": ["Sites are numbered by element in the order of the structure's list, and are given only where an element's atoms differ by 0.05 e or more.", "A Bader charge is not an oxidation state: in a salt it's usually smaller, and in an alloy it also counts how the atoms share the space.", "Our own script averages the atoms' charges, and gives any maximum of the density on a bond between two like atoms of a non-metal or metalloid to those atoms.", "The remaining notes are on the crystal's structure and ground state.", "Ho is calculated as trivalent, with its 4f electrons held in the core, so their moment and levels are left out. Its PAW file is pslibrary's, regenerated with an added f projector that was set by agreement with VASP.", "The gap in r²SCAN+rVV10 is usually too narrow, but the 4f levels that are left out, above all Pr's and Tb's, can really lie inside a wide gap, and make the real one narrower still."], "structure": {"cell": {"a": 6.594, "b": 7.737, "c": 9.092, "alpha": 95.58, "beta": 111.93, "gamma": 94.37}, "sites": [["N", "2i", 0.0686, 0.376, 0.4104], ["H", "2i", 0.0164, 0.8244, 0.7823], ["H", "2i", 0.0385, 0.778, 0.4505], ["H", "2i", 0.0665, 0.4348, 0.9071], ["H", "2i", 0.1057, 0.2384, 0.8862], ["H", "2i", 0.2444, 0.2954, 0.2736], ["H", "2i", 0.2472, 0.7386, 0.6288], ["Ho", "2i", 0.3799, 0.7657, 0.2153], ["C", "2i", 0.0971, 0.6784, 0.5286], ["C", "2i", 0.1285, 0.2375, 0.3203], ["C", "2i", 0.1632, 0.5394, 0.4349], ["C", "2i", 0.2384, 0.0997, 0.4216], ["C", "2i", 0.3893, 0.0367, 0.9833], ["C", "2i", 0.4168, 0.5301, 0.9243], ["O", "2i", -0.0027, 0.6838, 0.0967], ["O", "2i", 0.2437, 0.956, 0.3485], ["O", "2i", 0.2796, 0.9904, 0.0616], ["O", "2i", 0.3044, 0.5832, 0.3802], ["O", "2i", 0.2825, 0.6267, 0.9465], ["O", "2i", 0.3147, 0.1365, 0.5713], ["O", "2i", 0.3372, 0.1387, 0.8788], ["O", "2i", 0.425, 0.4757, 0.7931]], "relaxed_in": "r²SCAN+rVV10", "starting_structure": "a measured one from the Crystallography Open Database"}, "values": {"mean_charges_e": {"N": -1.3, "H": 0.28, "Ho": 2.33, "C": 1.25, "O": -1.28}, "charges_of_unlike_sites_e": {"H1": 0.11, "H2": 0.12, "H3": 0.62, "H4": 0.65, "H5": 0.12, "H6": 0.09, "C1": 0.35, "C2": 0.32, "C3": 1.55, "C4": 1.78, "C5": 1.74, "C6": 1.74}, "mean_basin_volumes_Å3": {"N": 10.5, "H": 4.6, "Ho": 12.5, "C": 5.9, "O": 15.7}}, "ground_state": {"method": "r²SCAN+rVV10", "program": "our DFT code", "energy_above_hull_meV_per_atom": 121, "magnetic_order_without_4f_moments": "none"}, "run_times": {"this_property": ["Our DFT code, r²SCAN+rVV10 single point with Bader charges (44 atoms, 96 k-points): 36 s on 16 vCPUs (AMD EPYC)."]}}